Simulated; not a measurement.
{"title": "On MgCl₂(10-14), one Mg atom takes 1 I in exchange for the surface's halide", "sort": "ligand exchange", "process": "A model of a step in thermal atomic layer etching. Materials and reagents are varied systematically, so this pair needn't be a known or workable etch.", "surface": "MgCl₂(10-14). The reacting atom is one of the top Mg atoms, chosen for its low coordination. It starts with 5 Cl as neighbours, of which no Cl is terminal.", "notation": "Each energy is that of its equation's right side less the left, so it's negative where energy is released. What isn't in square brackets is a gas.", "series": [{"series": "On chlorides, heavier halides and chlorinated surfaces, a metal atom takes 1 I in exchange for the surface's halide", "what_changes": "the surface", "here": "MgCl₂(10-14)"}, {"series": "On the (10-14) face of a dichloride of the CdCl₂ type, a metal atom takes 1 I in exchange for the surface's halide", "what_changes": "the compound", "here": "MgCl₂"}, {"series": "On MgCl₂(10-14), one Mg atom takes 1 of an anionic ligand in exchange for the surface's halide", "what_changes": "the ligand", "here": "I"}, {"series": "On MgCl₂(10-14), one Mg atom takes one I after another", "what_changes": "their number", "here": 1}], "method": {"slab": "The slab was cut from the crystal, at r²SCAN+rVV10's lattice, as a stoichiometric and nonpolar one whose ending the learned potential PET-MAD chose. Both its sides were relaxed in r²SCAN+rVV10 before its lowest atoms were held. For this record DFT relaxed all but the 18 held atoms of the slab's 72 (Mg₂₄Cl₄₈), in a periodic cell of 13.03 by 13.03 Å at 113° (1.56 nm²) that is 27.5 Å high.", "dft": "Plane-wave PAW DFT in our DFT code, with a cutoff of 570 eV (around which the plane waves fade out), the Γ point alone, Gaussian smearing of 0.02 eV and a dipole correction. Each gas is one molecule in a box, at the same cutoff. Structures were converged on r²SCAN+rVV10's own forces, to 0.03 eV/Å unless a doubt says otherwise, by our optimiser, in which a learned potential only chooses the next point. Each energy is then a single point with a search for lower electronic states, magnetic ones included. The values in HSE06-D3(BJ), rev-vdW-DF2, RPBE and ωB97M-V are such single points on r²SCAN+rVV10's structures, and not those methods' own minima or saddles. RPBE has no dispersion term, so can put a state that dispersion binds, as it does a large adsorbed molecule, far too high.", "search": "Each changed surface was searched with the potential PET-MAD-S 1.6, learned from r²SCAN without spin, with D3(BJ) added, in 144 to 480 relaxations from random starts, short hot dynamics, ligands placed anew and hops of anions. Only forms in which every ligand is whole and bonded to the reacting atom, and no other metal atom has moved by over 1.6 Å, were counted. Those counts include a deeper search, from new starts and with more moves of anions, for the surface without its Mg atom and 2 Cl. The vacancy was also searched without the limit on moves, which gained 0.1 eV at most. Molecules' shapes and spins were searched with the learned potential OrbMol-v2. DFT relaxed the lowest one or few of each, and its own lowest is given. A lower form may exist.", "crystal": "The bulk crystal is MgCl₂ in the space group R-3m, relaxed in r²SCAN+rVV10, with a 7×7×7 mesh of k-points."}, "known_errors": ["This sort missed our check against the temperatures at which chlorosilanes and TiCl₄ begin to etch fluoride powders, which tests only an order. Over 17 cases, the energy of an atom's whole removal from one flat face in r²SCAN+rVV10 put 28 of 38 like pairs (74%) in the measured order, where the mark was 75% and chance gives 50%. Those cases rest on seven slabs, and no other ligand or sort of surface was tested.", "A search with twice the effort and another seed led DFT to a form of one of the changed surfaces over 0.1 eV lower in 11 of 46 repeated cases (by up to 1.33 eV). Those repeats were made without any deeper search. On halides, slabs with 1.5 to 2.1 times the atoms changed 12 cases' energies by 0.076 eV on average (2.1% of their mean size), and by at most 0.22. VASP, on the same structures and where it found the same total moments, changed 26 cases' energies by 0.035 eV on average (1.3% of their mean size), and by at most 0.18. A finer k-mesh changed 24 cases' energies by 0.007 eV on average (0.2% of their mean size), and by at most 0.08.", "With two or more ligands on the atom, one search alone can miss a far lower form. ", "Molecules and crystals passed our check of the changes between like cases, against measured or tabulated enthalpies, which include the vibrations that these energies lack. r²SCAN+rVV10's mean errors, with their shares of the enthalpies' mean size, were 0.17 eV (5%) for 19 sublimations of halides, 0.10 eV (9%) for 13 gaseous dimers and adducts, 0.31 eV (33%) for 9 gas reactions that each exchange two to four F for Cl (half of it from InF₃ alone) and 0.33 eV (35%) for 4 reactions that form gaseous acetylacetonates. In the first two groups its values mostly lie above the enthalpies. On r²SCAN+rVV10's structures the four shares were 4, 8, 50 and 52% in HSE06-D3(BJ); 11, 10, 39 and 46% in rev-vdW-DF2; 43, 42, 41 and 53% in RPBE; 4, 5, 35 and 24% in ωB97M-V.", "Energies are electronic ones, extrapolated to no smearing, with no zero-point, thermal or entropy terms and no spin–orbit coupling. They hold for this slab and coverage, and the slab's size wasn't varied for this case.", "These are differences between minima. No barrier was calculated, nor any decomposition of the ligands, and each gas is the one written molecule, though some would condense or form larger ones."], "values": [{"quantity": "energy to take up the last ligand from its acid", "definition": "[the starting surface] + HI → [the surface with 1 I on its Mg atom and 1 Cl fewer] + HCl", "eV": {"r²SCAN+rVV10": 0.13, "HSE06-D3(BJ)": -0.03, "rev-vdW-DF2": 0.16, "RPBE": 0.24, "ωB97M-V": 0.09}, "agreement": "The 4 methods with dispersion lie on both sides of zero, and span 0.19 eV, or 146% of r²SCAN+rVV10's value. RPBE, without dispersion, has the same sign as r²SCAN+rVV10."}, {"quantity": "energy for the atom to leave with its ligands", "definition": "[the surface with 1 I on its Mg atom and 1 Cl fewer] → [the surface without its Mg atom and 2 Cl] + MgClI", "eV": {"r²SCAN+rVV10": 3.19, "HSE06-D3(BJ)": 3.4, "rev-vdW-DF2": 2.87, "RPBE": 1.67, "ωB97M-V": 3.24}, "agreement": "The 4 methods with dispersion agree on the sign, and span 0.53 eV, or 17% of r²SCAN+rVV10's value. RPBE, without dispersion, has the same sign as r²SCAN+rVV10."}, {"quantity": "energy for the atom to leave as its plain halide", "definition": "[the starting surface] → [the surface without its Mg atom and 2 Cl] + MgCl₂", "eV": {"r²SCAN+rVV10": 3.39, "HSE06-D3(BJ)": 3.48, "rev-vdW-DF2": 3.07, "RPBE": 1.98, "ωB97M-V": 3.39}, "agreement": "The 4 methods with dispersion agree on the sign, and span 0.41 eV, or 12% of r²SCAN+rVV10's value. RPBE, without dispersion, has the same sign as r²SCAN+rVV10."}, {"quantity": "energy of the whole removal from this site", "definition": "[the starting surface] + HI → [the surface without its Mg atom and 2 Cl] + MgClI + HCl", "eV": {"r²SCAN+rVV10": 3.31, "HSE06-D3(BJ)": 3.37, "rev-vdW-DF2": 3.02, "RPBE": 1.91, "ωB97M-V": 3.33}, "agreement": "The 4 methods with dispersion agree on the sign, and span 0.35 eV, or 11% of r²SCAN+rVV10's value. RPBE, without dispersion, has the same sign as r²SCAN+rVV10."}, {"quantity": "energy of the whole removal from the bulk crystal", "definition": "[one Mg atom's share of the bulk crystal] + HI → MgClI + HCl", "eV": {"r²SCAN+rVV10": 2.64, "HSE06-D3(BJ)": 2.67, "rev-vdW-DF2": 2.37, "RPBE": 1.46, "ωB97M-V": 2.64}, "agreement": "The 4 methods with dispersion agree on the sign, and span 0.30 eV, or 11% of r²SCAN+rVV10's value. RPBE, without dispersion, has the same sign as r²SCAN+rVV10."}], "states": {"about": "All of these are r²SCAN+rVV10's, unless a key names another method. An atom's number is its place in the cell, and a bonded neighbour is any atom within about 1.3 times the sum of the covalent radii. A slab's gap and edges are those of the whole thin slab at its k-points, surface states and underside included, so they aren't the material's own. Where a molecule has no bound empty level, its LUMO is a state of its box. The dipole is the whole cell's, and is positive where its positive end is on top. Numbers differ from state to state. Positions are those of the reacting atom, its ligands and their bonded neighbours, or of the atoms around a vacancy, with the vacuum along +z.", "each": [{"state": "the starting surface", "formula": "Mg₂₄Cl₄₈", "bonded_neighbours_Å": {"Mg24": "Cl66 2.39, Cl61 2.39, Cl48 2.44, Cl58 2.56, Cl59 2.56"}, "bonds_that_tie_it_to_the_surface_Å": {"Mg24": [2.39, 2.39, 2.44, 2.56, 2.56]}, "bader_charges_e": {"Mg24": 1.74}, "gap_eV": {"r²SCAN+rVV10": 6.11, "HSE06-D3(BJ)": 6.69}, "band_edges_from_the_vacuum_eV": {"r²SCAN+rVV10": {"highest_filled": -7.84, "lowest_empty": -1.73}, "HSE06-D3(BJ)": {"highest_filled": -8.43, "lowest_empty": -1.74}}, "dipole_e_Å": 0.01, "positions_Å": "Mg24 9.83 1.74 13.87; Cl48 9.98 1.96 11.45; Cl58 9.31 4.24 13.98; Cl59 12.34 2.24 13.98; Cl61 10.53 -0.49 14.39; Cl66 7.51 1.51 14.39"}, {"state": "the surface with 1 I on its Mg atom and 1 Cl fewer", "formula": "Mg₂₄ICl₄₇", "other_starts_relaxed_by_dft_lie_higher_by_eV": [0.04, 0.41], "bonded_neighbours_Å": {"Mg24": "Cl65 2.40, Cl48 2.45, Cl58 2.51, Cl59 2.59, I72 2.76"}, "bonds_that_tie_it_to_the_surface_Å": {"Mg24": [2.4, 2.45, 2.51, 2.59]}, "ligands'_bonds_to_metal_atoms_Å": ["I: I72–Mg15 2.76, I72–Mg24 2.76"], "rise_from_its_starting_place_Å": 0.08, "bader_charges_e": {"Mg24": 1.72, "I72": -0.79}, "gap_eV": {"r²SCAN+rVV10": 5.1, "HSE06-D3(BJ)": 5.52}, "band_edges_from_the_vacuum_eV": {"r²SCAN+rVV10": {"highest_filled": -6.9, "lowest_empty": -1.79}, "HSE06-D3(BJ)": {"highest_filled": -7.32, "lowest_empty": -1.8}}, "dipole_e_Å": -0.06, "positions_Å": "Mg15 12.96 -0.26 13.95; Mg24 9.78 1.83 13.95; Cl48 9.96 1.96 11.51; Cl58 9.29 4.29 13.99; Cl59 12.34 2.24 13.98; Cl65 7.43 1.57 14.36; I72 10.42 -0.66 14.96"}, {"state": "HI", "formula": "HI", "bonded_neighbours_Å": {"H1": "I2 1.61"}, "bader_charges_e": {"H1": -0.06, "I2": 0.06}}, {"state": "HCl", "formula": "HCl", "bonded_neighbours_Å": {"H1": "Cl2 1.28"}, "bader_charges_e": {"H1": 0.29, "Cl2": -0.29}}, {"state": "the surface without its Mg atom and 2 Cl", "formula": "Mg₂₃Cl₄₆", "bonded_neighbours_Å": {"Cl46": "Mg20 2.39, Mg17 2.39", "Cl63": "Mg23 2.30, Mg17 2.50", "Cl57": "Mg15 2.29, Mg20 2.50", "Mg17": "Cl46 2.39, Cl63 2.50, Cl49 2.51, Cl56 2.58, Cl44 2.59, Cl32 2.61", "Mg23": "Cl63 2.30, Cl62 2.34, Cl56 2.39, Cl54 2.40", "Mg15": "Cl57 2.29, Cl59 2.34, Cl47 2.39, Cl58 2.40", "Cl56": "Mg23 2.39, Mg14 2.50, Mg17 2.58", "Mg14": "Cl44 2.46, Cl31 2.47, Cl40 2.47, Cl56 2.50, Cl41 2.53, Cl54 2.54"}, "gap_eV": {"r²SCAN+rVV10": 5.61, "HSE06-D3(BJ)": 6.21}, "dipole_e_Å": 0.23, "positions_Å": "Mg14 6.40 6.47 11.41; Mg15 13.34 -0.01 13.90; Mg17 9.42 4.27 11.63; Mg23 6.79 4.21 13.86; Cl46 9.98 1.95 11.47; Cl56 6.86 4.01 11.48; Cl57 12.39 2.07 14.11; Cl63 9.07 4.16 14.10"}, {"state": "MgClI", "formula": "MgICl", "bonded_neighbours_Å": {"Mg1": "Cl2 2.17, I3 2.53"}, "bader_charges_e": {"Mg1": 1.66, "Cl2": -0.85, "I3": -0.81}, "homo_lumo_gap_eV": {"r²SCAN+rVV10": 4.95, "HSE06-D3(BJ)": 5.27}, "positions_Å": "Mg1 8.05 7.99 8.33; Cl2 8.54 7.86 6.22; I3 7.47 8.14 10.79"}, {"state": "MgCl₂", "formula": "MgCl₂", "bonded_neighbours_Å": {"Mg1": "Cl3 2.17, Cl2 2.17"}, "bader_charges_e": {"Mg1": 1.7, "Cl3": -0.85}}]}, "run_times": ["r²SCAN+rVV10 relaxation in our DFT code, with the learned potential PET-MAD choosing the steps, 6 runs (69 to 72 atoms): 32 to 85 s each on 16 vCPUs (AMD EPYC, Intel Xeon).", "r²SCAN+rVV10 single point in our DFT code, with a search for lower electronic states, 6 runs (69 to 72 atoms): 41 to 339 s each on 16 vCPUs (AMD EPYC, Intel Xeon).", "search for low forms with the learned potential PET-MAD and D3(BJ), 5 runs (69 to 72 atoms): 631 to 1,214 s each on 16 vCPUs (AMD EPYC, Intel Xeon).", "search for low forms with the learned potential PET-MAD and D3(BJ) (72 atoms): 711 s on 32 vCPUs (AMD EPYC).", "rev-vdW-DF2 single point in our DFT code, with a search for lower electronic states, 4 runs (69 to 72 atoms): 30 to 64 s each on 16 vCPUs (AMD EPYC, Intel Xeon).", "RPBE single point in our DFT code, with a search for lower electronic states, 4 runs (69 to 72 atoms): 20 to 44 s each on 16 vCPUs (AMD EPYC).", "HSE06-D3(BJ) single point in our DFT code, with a search for lower electronic states, 3 runs (69 to 72 atoms): 12 to 16 s each on one H200.", "ωB97M-V single point in our DFT code, with a search for lower electronic states, 3 runs (69 to 72 atoms): 26 to 29 s each on one H200.", "HSE06-D3(BJ) single point in our DFT code, with a search for lower electronic states (72 atoms): 181 s on 16 vCPUs (AMD EPYC).", "ωB97M-V single point in our DFT code, with a search for lower electronic states (72 atoms): 932 s on 16 vCPUs (Intel Xeon).", "search for a molecule's low forms with the learned potential OrbMol-v2, 4 runs (2 to 3 atoms): 8 to 12 s each on 8 vCPUs (AMD EPYC, Intel Xeon).", "r²SCAN+rVV10 relaxation of a molecule in our DFT code, with the learned potential OrbMol-v2 choosing the steps, 4 runs (2 to 3 atoms): 12 to 26 s each on 16 vCPUs (AMD EPYC, Intel Xeon).", "r²SCAN+rVV10 single point of a molecule in our DFT code, with a search for lower electronic states, 4 runs (2 to 3 atoms): 36 to 58 s each on 8 vCPUs (AMD EPYC, Intel Xeon).", "rev-vdW-DF2 single point of a molecule in our DFT code, with a search for lower electronic states, 4 runs (2 to 3 atoms): 21 to 25 s each on 8 vCPUs (AMD EPYC).", "RPBE single point of a molecule in our DFT code, with a search for lower electronic states, 4 runs (2 to 3 atoms): 9 to 22 s each on 8 vCPUs (AMD EPYC, Intel Xeon).", "HSE06-D3(BJ) single point of a molecule in our DFT code, with a search for lower electronic states, 4 runs (2 to 3 atoms): 17 to 71 s each on 8 vCPUs (AMD EPYC, Intel Xeon).", "ωB97M-V single point of a molecule in our DFT code, with a search for lower electronic states, 4 runs (2 to 3 atoms): 52 to 90 s each on 8 vCPUs (AMD EPYC).", "r²SCAN+rVV10 single point of the bulk crystal in our DFT code, with a search for lower electronic states (3 atoms): 4 s on 16 vCPUs (AMD EPYC).", "rev-vdW-DF2 single point of the bulk crystal in our DFT code, with a search for lower electronic states (3 atoms): 4 s on 16 vCPUs (AMD EPYC).", "RPBE single point of the bulk crystal in our DFT code, with a search for lower electronic states (3 atoms): 4 s on 16 vCPUs (AMD EPYC).", "HSE06-D3(BJ) single point of the bulk crystal in our DFT code, with a search for lower electronic states (3 atoms): 69 s on 16 vCPUs (AMD EPYC).", "ωB97M-V single point of the bulk crystal in our DFT code, with a search for lower electronic states (3 atoms): 16 s on one H200."]}